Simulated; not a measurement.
{"formula": "RbH2PO4", "space_group": "I-42d", "property": "the elastic constants, and the bulk, shear and Young's moduli, in a hybrid", "method": {"name": "small strains in a hybrid, starting from the crystal as relaxed in PBE0", "program": "dft", "run_in": "PBE0", "in_general": "The crystal is strained slightly along each independent direction, in the hybrid that relaxed it and its own magnetic order. Each cell's atoms are relaxed on a coarse k-mesh, and r²SCAN's change of stress on a fine one corrects for that, except in a magnetic or correlated insulator, or where a strain nearly closes r²SCAN's gap. The moduli are Hill's means at 0 K. The DFT code relaxes the crystal and each strained cell's atoms, and gives the stresses. Our own scripts combine them and fit the constants.", "caveats": ["In the real crystal, the H of each of the shortest hydrogen bonds lies in one of two places at random. Here it lies midway between them."]}, "values": {"bulk_modulus_in_GPa": null, "shear_modulus_in_GPa": null, "Young's_modulus_in_GPa": null}, "structure": {"cell": {"a": 7.63, "c": 7.327}, "sites": [["Rb", "4a", 0, 0, 0], ["H", "8d", 0.3684, 0.25, 0.125], ["P", "4b", 0, 0, 0.5], ["O", "16e", 0.0935, 0.6368, 0.8702]], "relaxed_in": "PBE0", "starting_structure": "a calculated one from the Materials Project"}, "notes_on_the_results": {"notes": ["There are no elastic constants in PBE0. The strained cells are first relaxed in r²SCAN, from the hybrid's structure. There a strain of about 1% moves atoms by up to 0.26 Å, too far for the stresses to be taken as linear in it, and one cell gains 11 meV per atom by that. So in that functional, and at that lattice, the crystal is very soft along that motion, or unstable."]}, "run_times": {"this_calculation": ["r²SCAN relaxation in a fixed cell for the elastic constants, 5 runs (16 atoms, 5×5×5 k-mesh): from 11 s (6 steps) to 2.4 min (21 steps) on 16 vCPUs, summing to 7.2 min."]}}